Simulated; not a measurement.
{"step": "SiHBr* → SiH* + Br*", "face": "Mo₃Si(110)", "about": "Part of a network of reactions for the thermal atomic layer deposition of Mo3Si on itself. The slab was cut from the crystal at rev-vdW-DF2's lattice (a = 4.891 Å), and is 6.7 Å thick, with its lowest 44% of atoms held and Si outermost. In rev-vdW-DF2 it had the lowest surface energy of 15 endings of 5 low-index faces that aren't polar, each in its smallest cell, at chemical potentials midway between those of the film's equilibria with its two neighbouring solids. In rev-vdW-DF2's tests of this slab with Cl, CO and an adatom, a finer k-mesh than the energies' moved an energy of adsorption by up to 0.008 eV (0.5%), a wider cell (where the site was the same) by 0.005 eV (0.3%), and more held layers by 0.05 eV (3.1%), where the percentages are of those energies' mean size.", "method": "Plane-wave PAW DFT in our DFT code. rev-vdW-DF2 made the structures and vibrations, from starts that learned potentials proposed, and r²SCAN+rVV10, optB88-vdW and RPBE are single points on those structures. optB88-vdW is close kin to rev-vdW-DF2, so their agreement shows little, and RPBE has no dispersion, so it binds large fragments too weakly. A star marks what is adsorbed. Each fragment is alone in its cell on a clean face, where a film that grows is crowded and rough. Energies are electronic, with no zero-point energy unless they say so. The slab is Mo48Si24, with its lowest 32 atoms held, in a cell of 1.35 nm² by 22.5 Å, with a dipole correction. Its k-mesh is 2×2 shifted for structures and 3×3 shifted for energies, which are extrapolated from a Gaussian smearing of 0.2 eV. Each energy had a search for lower electronic states. rev-vdW-DF2's also tested for a magnet, and the other methods have spin only where it found one. Wavenumbers are with the slab held still, so by the reduced mass the stretch of a bond to one of its atoms is too low, by up to about half where that atom is much the lighter. Reactants and products are each at their lowest found, and apart, from runs that aren't among those timed here. Atoms count as bonded within 1.22 times the sum of their covalent radii plus 0.1 Å, and hollows of different stacking aren't told apart.", "search": "The learned potential PET-MAD began 18 scans and 40 guesses with the bonds half made, and refined the lowest, which it also tried at 24 other places. Another learned potential climbed from 32 copies of the lowest tops. DFT tried 4 of the lowest paths, and a lower one may exist. Moves between sites and conformers are taken to be faster than the step. One calculator jumped between all these structures, which is the likely cause of any warning on its trajectory's energy.", "known_errors": ["Against 15 barriers of small molecules on Ru, Rh, Ir and NiAl, derived from measurements (three are those of functionals that match molecular beams, one of them RPBE), the mean absolute error was 0.41 eV (46% of the mean size) in rev-vdW-DF2, 0.50 (55%) in r²SCAN+rVV10, 0.35 (39%) in optB88-vdW and 0.16 (18%) in RPBE. On average rev-vdW-DF2 put the 7 from the gas 0.56 eV (77%) too low, the 5 splittings on the surface 0.29 eV (31%) too low and the 3 recombinations 0.28 eV (22%) too high. In rev-vdW-DF2, 29 differences between them of over 0.2 eV (0.87 on average) were 58% off, and 86% had the right sign. So rev-vdW-DF2 missed our pass mark (0.2 eV and 25%, with differences under 50% off and 85% right in sign). RPBE met it. Trends between faces are barely tested. No measured case had a halogen, a precursor or a large ligand, or was on Mo or a silicide.", "A random 162 steps were searched again on PET-MAD alone, about three times as hard and from another seed. In rev-vdW-DF2 its top was over 0.1 eV lower (about 14% of a typical barrier) in 24, and that much higher in 11. Only 10 of the lower ones were converged saddles that lead to the products, and those were at most 0.5 eV lower.", "As a test of the program alone, VASP made r²SCAN+rVV10 single points on the same structures for 1099 steps of smaller fragments without spin. Its barriers differed from our DFT code's by a mean 0.004 eV (0.6% of their mean size), and by at most 0.03."], "outcome": "The top is a saddle that was converged on DFT's forces, with a negative curvature along its mode. DFT relaxations from its two sides gave the structures before and after it. Those could stop at 0.05 eV/Å, so either may be a shelf and no true minimum.", "top_above_the_reactants_eV": {"rev-vdW-DF2": 0.23, "r²SCAN+rVV10": 0.35, "optB88-vdW": 0.19, "RPBE": 0.44, "range": "0.25 eV, 83% of their mean size (0.16 eV without RPBE)"}, "reaction_energy_eV": {"rev-vdW-DF2": -0.09, "r²SCAN+rVV10": -0.07, "optB88-vdW": -0.09, "RPBE": 0.1, "range": "0.19 eV, of values near zero (0.02 eV without RPBE)", "signs": "differ, but only by RPBE's"}, "rates": {"about": "By transition-state theory, at kT/h over the highest in free energy of the top and the two sides, with no tunnelling, diffusion or count of equivalent paths. Where two fragments meet, a constant is per site, and is to be multiplied by both coverages. The adsorbate's atoms vibrate harmonically on a rigid slab, with imaginary modes and those under 50 cm⁻¹ raised to that, which understates the entropy of what is loosely bound.", "°C": [200, 300, 400], "forward": {"rev-vdW-DF2_zero_point_change_to_the_top_eV": -0.03, "rev-vdW-DF2_prefactor_over_the_top_at_300_°C_per_s": "6.4e+12", "log10_rate_constant_per_s": {"rev-vdW-DF2": [10.6, 11.1, 11.4], "r²SCAN+rVV10": [9.3, 10.0, 10.5], "optB88-vdW": [11.1, 11.4, 11.7], "RPBE": [8.4, 9.2, 9.8], "range": [2.7, 2.2, 1.9], "range_without_RPBE": [1.8, 1.4, 1.2]}}, "backward": {"rev-vdW-DF2_zero_point_change_to_the_top_eV": -0.01, "rev-vdW-DF2_prefactor_over_the_top_at_300_°C_per_s": "4.7e+12", "log10_rate_constant_per_s": {"rev-vdW-DF2": [9.4, 10.0, 10.4], "r²SCAN+rVV10": [8.3, 9.1, 9.7], "optB88-vdW": [9.8, 10.3, 10.7], "RPBE": [9.1, 9.7, 10.2], "range": [1.5, 1.2, 1.0], "range_without_RPBE": [1.5, 1.2, 1.0]}}}, "in_rev-vdW-DF2": {"apart": {"SiHBr*": "Si to 2 Mo and 2 Si; H to 1 Mo", "Br*": "Br to 1 Mo and 1 Si", "SiH*": "Si to 2 Mo and 2 Si"}, "along_the_path": {"before": {"eV_against_the_top_on_the_structures_mesh": -0.2, "parting_Si1–Br3_Å": 2.4, "bonded": "Si to 1 Mo and 1 Si; Br to 1 Mo"}, "top": {"eV_against_the_top_on_the_structures_mesh": 0.0, "parting_Si1–Br3_Å": 2.83, "bonded": "Si to 2 Mo and 2 Si; Br to 1 Mo"}, "after": {"eV_against_the_top_on_the_structures_mesh": -0.29, "parting_Si1–Br3_Å": 4.2, "bonded": "Si to 2 Mo and 2 Si; Br to 1 Mo"}}, "at_the_top": {"bonds_to_the_slab_Å": {"Si1–Si(s)": [2.4, 2.88], "Si1–Mo(s)": [2.41, 2.96], "Br3–Mo(s)": [2.74]}, "own_bonds_Å": {"Si1–H2": 1.49, "Si1–Br3": 2.83}, "bader_charge_e": -0.4, "bader_charges_e": {"Si1": 0.69, "H2": -0.6, "Br3": -0.5}, "work_function_eV": {"clean": 4.7, "with_it": 4.84}, "d_band_centre_of_the_bonded_atoms_when_clean_eV": -0.28, "largest_move_of_a_slab_atom_Å": 0.14, "wavenumbers_cm-1": "129i 48 63 132 211 339 420 532 2132", "structure_Å": "Si1 0.00 0.00 1.49; H2 -0.56 0.26 2.85; Br3 1.39 -2.35 2.23; Mo(s) -2.09 0.27 -0.59; Mo(s) 1.12 0.54 -0.58; Si(s) -0.58 -1.75 -0.05; Si(s) -0.58 2.42 0.04; Mo(s) 1.87 -2.56 -0.46"}}, "run_times": ["a search for a fragment's poses with the learned potential PET-MAD (75 atoms): 160 s on 16 vCPUs (AMD EPYC).", "a search for a step's saddles with the learned potential PET-MAD (75 atoms): 476 s on 16 vCPUs (AMD EPYC).", "rev-vdW-DF2 search for a saddle and its ends in our DFT code, with the learned potential PET-MAD choosing the steps, 2 runs (75 atoms): 313 to 947 s each on 16 vCPUs (AMD EPYC).", "rev-vdW-DF2 relaxation of a slab in our DFT code (72 atoms): 31 s on 16 vCPUs (AMD EPYC).", "rev-vdW-DF2 single point on a slab in our DFT code, with a search for lower electronic states, 3 runs (72 to 75 atoms): 19 to 410 s each on 16 vCPUs (AMD EPYC).", "r²SCAN+rVV10 single point on a slab in our DFT code, with a search for lower electronic states, 2 runs (72 to 75 atoms): 95 to 155 s each on 16 vCPUs (AMD EPYC).", "optB88-vdW single point on a slab in our DFT code, with a search for lower electronic states, 2 runs (72 to 75 atoms): 30 to 55 s each on 16 vCPUs (AMD EPYC).", "RPBE single point on a slab in our DFT code, with a search for lower electronic states, 2 runs (72 to 75 atoms): 39 to 51 s each on 16 vCPUs (AMD EPYC).", "searches for saddles and their ends with a learned potential, and not DFT (75 atoms): 23 s on one shared H100.", "rev-vdW-DF2 force constants of an adsorbate by finite differences in our DFT code (75 atoms): 275 s on 16 vCPUs (AMD EPYC)."]}